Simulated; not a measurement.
{"formula": "ZnAlBS4", "space_group": "I-4", "property": "piezoelectric response", "method": {"name": "r²SCAN, from the Berry phases and stresses of strained cells, the Born charges and the vibrations at Γ, at 0 K", "program": "dft", "known_error": "In our tests of r²SCAN on three crystals like wurtzite, d₃₃ was 2 to 20% from the measured one, and a soft crystal's coefficients, or those whose electrons' and atoms' parts largely cancel, can be much further off."}, "notes": ["The coefficients are the independent ones of one domain, in Voigt's notation, with x along a and y in the plane of a and b. e is for a held strain, and d for a free crystal. Both change sign in the inverted crystal.", "The remaining notes are on the crystal's structure and ground state.", "The gap in r²SCAN is typically 20 to 30% too narrow, by our tests."], "caution": "Some of these results are doubtful; see the notes after them.", "values": {"largest_longitudinal_e_C_per_m2": 0.15, "largest_longitudinal_d_pC_per_N": 1.6, "largest_shear_d_pC_per_N": 4.4, "size_of_hydrostatic_d_pC_per_N": 0.0, "largest_longitudinal_g_mV_m_per_N": 22.9, "largest_thickness_coupling_k2_percent": 0.2, "largest_shear_thickness_coupling_k2_percent": 0.6, "largest_clamped_film_e31f_C_per_m2": 0.18, "largest_harvesting_figure_GPa": 0.49, "e_C_per_m2": {"e14": -0.1, "e15": 0.01, "e31": 0.05, "e36": -0.17}, "d_pC_per_N": {"d14": -1.9, "d15": 0.1, "d31": 0.6, "d36": -4.2}, "elastic_constants_GPa": {"C11": 104, "C12": 36.4, "C13": 60.4, "C33": 98.2, "C44": 54.8, "C66": 40.5, "C16": -0.8}}, "structure": {"cell": {"a": 5.352, "c": 9.155}, "sites": [["Zn", "2a", 0, 0, 0], ["Al", "2b", 0, 0, 0.5], ["B", "2c", 0, 0.5, 0.25], ["S", "8g", 0.213, 0.2765, 0.36]], "relaxed_in": "r²SCAN", "starting_structure": "a calculated one, made by putting other elements into a structure from the Materials Project or the Crystallography Open Database and relaxing it with the learned potential PET-OMat"}, "ground_state": {"method": "r²SCAN", "program": "dft", "energy_above_hull_meV_per_atom": 28, "magnetic_order": "none"}, "notes_on_the_results": {"notes": ["The longitudinal e is largest in size along (x, y, z) = (0.53, 0.62, 0.58), at −0.15 C/m². Of that, +0.54 comes from the electrons with the atoms held, and −0.69 from the atoms' shifts.", "A plate's most nearly longitudinal thickness vibration has a coupling k² of up to 0.2%, with the plate's normal along (x, y, z) = (0.54, 0.62, 0.56). Along it, the static permittivity with the cell held is 7.7, and the stiffness against stretching is 135 GPa. A shear thickness vibration's k² is up to 0.6%, with the normal along (x, y, z) = (−0.07, 0.72, 0.69). Its motion is along (x, y, z) = (1.00, 0.09, 0.01), with an e of 0.14 C/m² in size and a stiffness at zero field of 47.3 GPa. The static permittivity along that normal is 7.6.", "In a film that its substrate holds in the plane, the transverse coefficient e₃₁,f, which is the charge on its faces for a stretch in the plane, is up to 0.18 C/m² in size, with the film's normal along c. With that normal, e₃₁,f is −0.18 C/m² for a stretch along (x, y, z) = (0.61, 0.79, 0.00), against +0.18 for one across that. Of the −0.18, +0.46 comes from the electrons with the atoms held, and −0.64 from the atoms' shifts, to which the vibration at 344 cm⁻¹ (72% S and 15% Al, by kinetic energy) gives −0.33. The harvesting figure e₃₁,f²/ε is up to 0.49 GPa, with the normal along c, where the film's relative permittivity is 7.3.", "In size, the largest longitudinal d is 1.6 pC/N, along (x, y, z) = (0.52, 0.63, 0.58). The largest voltage coefficient g of a plate with electrodes on its faces, which is d over the free crystal's permittivity, both along its normal, is 22.9 mV m/N, along (x, y, z) = (0.52, 0.62, 0.59). The largest shear coefficient of any cut is 4.4 pC/N in size, with the field along c, and the shear in the plane normal to the field. The crystal isn't polar, so an equal pressure on all sides gives no polarisation.", "The electrons' and the atoms' parts largely cancel, so e and the figures that follow from it are rough."]}, "run_times": {"this_property": ["r²SCAN DFPT Γ-point phonons, permittivity and Born charges with their ground state (7 atoms, 75 k-points, further k-points of its own for the field's response): 27 s on 4 vCPUs (Intel Xeon 6975P-C).", "r²SCAN single point with Berry-phase polarisation, 5 runs (7 atoms, 5×5×5 k-mesh): 11 to 19 s each on 4 vCPUs (Intel Xeon), summing to 71 s.", "Together these used 6.5 vCPU-minutes."]}}